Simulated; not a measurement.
{"formula": "ZrTi2AgN", "space_group": "P4/mmm", "property": "plasma frequency and Fermi velocity", "method": {"name": "r²SCAN", "program": "The DFT code and BoltzTraP2 26.3.1", "known_error": "In our tests on 28 metals, its plasma frequencies missed the measured ones by 13% in the median and were mostly too high, most of all in the magnets Fe and FeSn, at 1.7 and 2.6 times the measured."}, "notes": ["BoltzTraP2 interpolated the bands from 135 irreducible k-points. The sums over the Fermi surface are at 300 K, without spin–orbit coupling. The plasma frequency is Drude's, unscreened. All electrons are taken to have one mean free path λ, which isn't calculated. Correlations that make electrons heavier are left out.", "These are the figures of the magnetic order that is given, and can change much with that order.", "The remaining notes are on the crystal's structure and ground state.", "r²SCAN can give a metal moments that are too large, or that the real one lacks, and can choose the wrong order."], "values": {"plasma_frequency_eV": 2.65, "rms_fermi_velocity_1e5_m_per_s": 3.15, "resistivity_times_mean_free_path_1e-16_ohm_m2": 23.6, "lowest_plasma_frequency_eV": 2.33, "highest_plasma_frequency_eV": 2.8, "resistivity_times_mean_free_path_along_best_axis_1e-16_ohm_m2": 20.9, "resistivity_times_mean_free_path_along_worst_axis_1e-16_ohm_m2": 31.9}, "structure": {"cell": {"a": 4.144, "c": 4.483}, "sites": [["Zr", "1a", 0, 0, 0], ["Ti", "2e", 0, 0.5, 0.5], ["Ag", "1c", 0.5, 0.5, 0], ["N", "1b", 0, 0, 0.5]], "relaxed_in": "r²SCAN", "starting_structure": "a calculated one from the Alexandria database"}, "ground_state": {"method": "r²SCAN", "program": "dft", "energy_above_hull_meV_per_atom": 75, "magnetic_order": "antiferromagnetic"}, "notes_on_the_results": {"notes": ["The plasma frequency is 2.80 eV in the ab plane and 2.33 along c, with a root mean square of 2.65. On their own k-mesh, these sums have 0.42 states per eV and atom at the Fermi level.", "The resistivity times λ is 20.9 × 10⁻¹⁶ Ω m² in the ab plane and 31.9 along c, with a harmonic mean of 23.6."]}, "run_times": {"this_property": ["r²SCAN single point with band energies, 3 runs (10 atoms, 576 k-points, spin-polarised): from 21 s (bands at 60 k-points) to 28 s (bands at 320 k-points) on 16 vCPUs, summing to 75 s.", "BoltzTraP2, band interpolation and Boltzmann transport, 2 runs (10 atoms, 14 bands): 4 s (135 irreducible k-points) and 5 s (60 irreducible k-points) on 4 vCPUs (AMD EPYC).", "Together these used 21 vCPU-minutes."]}}